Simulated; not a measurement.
{"formula": "AgInS2", "space_group": "I-42d", "property": "point defect", "of": {"defect": "In on S's site"}, "method": {"name": "HSE06 supercell at one k-point, with the atoms relaxed from where r²SCAN left them after a search in PBEsol, and corrected for its size, with r²SCAN's changes of energy in a larger supercell of 96 atoms", "program": "VASP 6.6.1, with our DFT code for the band gap and the permittivities, and pydefect 0.10.1 for the correction", "known_error": "This sort of defect wasn't checked systematically, but donors' levels deeper than 0.1 eV were 0.3 eV from measured ones on average, and anion vacancies' 0.5 eV; those tests had no larger supercell and no relaxation in the hybrid."}, "notes": ["Charges from +3 to −3 were calculated, in a supercell of 48 atoms whose images lie 10.9 Å apart. There, at one mean-value k-point, away from Γ, VASP relaxed 42 defect structures with PBEsol, and then, with r²SCAN, the best at each charge that the defect held. A relaxation stops, often at its first step in the second functional, once it is predicted to gain under 4 meV more in the first or 8 meV in the second, and that gain is counted. One that runs out of steps may have up to 50 meV left. The size correction (after Kumagai and Oba) uses a static permittivity of 9.5 to 10.1 by axis.", "The remaining notes are on the crystal's structure and ground state.", "r²SCAN puts Cu's and Ag's filled d levels too high, so such a compound's gap is typically 0.6 to 1.1 eV too narrow, and can close."], "caution": "Some of these results are doubtful; see the notes after them.", "values": {"host_band_gap_eV": 1.53, "stable_charges": [3, 1, 0], "further_charges_may_be_stable": true, "transition_levels": [{"charges": "+3/+1", "above_valence_band_eV": 0.37, "below_conduction_band_eV": 1.15}, {"charges": "+1/0", "above_valence_band_eV": 1.24, "below_conduction_band_eV": 0.29}]}, "structure": {"cell": {"a": 5.897, "c": 11.328}, "sites": [["Ag", "4a", 0, 0, 0], ["In", "4b", 0, 0, 0.5], ["S", "8d", 0.2618, 0.25, 0.125]], "relaxed_in": "r²SCAN", "starting_structure": "a measured one from the Crystallography Open Database"}, "ground_state": {"method": "r²SCAN", "program": "our DFT code", "energy_above_hull_meV_per_atom": 0, "magnetic_order": "none"}, "notes_on_the_results": {"notes": ["VASP then relaxed the perfect cell and five of the defect's structures in HSE06, on the same lattice. The perfect cell's atoms moved by up to 0.02 Å, which gained 0.03 eV, and the defect's structures were given the same moves beforehand. The valence-band top is the perfect cell's highest level, moved by r²SCAN's step from its k-point to the true top. The gap of 1.53 eV is HSE06's by our DFT code on r²SCAN's structure, plus the 0.06 eV by which relaxing widened it at the cell's k-point.", "With r²SCAN, VASP also relaxed the states that are stable or nearly so in a larger supercell, of 96 atoms whose images lie 13.7 Å apart, and corrected them likewise. That changed their energies by +0.18 eV at +3, +0.03 eV at +2, +0.04 eV at +1, −0.01 eV at 0 and −0.04 eV at −1. HSE06 wasn't run in that cell, and its energies at those charges are given the same changes. A still larger cell might move a level by up to as much again, either way.", "As the Fermi level rises through the gap, the defect's charge goes from +3 to +1, then 0. (+3/+1) lies 0.37 eV above the valence-band top and 1.15 eV below the conduction-band bottom. It takes more than one electron at once, but there the charge +2 lies 0.10 eV higher, so near that a negative U isn't shown. (+1/0) lies 1.24 eV above the valence-band top and 0.29 eV below the conduction-band bottom. No negative state was found to be stable in the gap (though the crossing (0/−1) lies only 0.17 eV inside the conduction band).", "Counting from the valence-band top, the study from r²SCAN's energies, in HSE06's gap of 1.47 eV on r²SCAN's structure, has (+3/+2) at 0.24 eV; (+2/+1) at 0.31 eV; (+1/0) at 1.12 eV.", "At a charge of 0, with one unpaired electron and 32% of the atoms' spin on one In, it has 2 In at 2.77 Å and 2 Ag at 2.85 to 2.90 Å, where S had 2 In at 2.47 Å and 2 Ag at 2.57 Å, and lies 0.5 Å off the site. At a charge of +1, it has 2 Ag at 2.82 to 2.85 Å, 3 S at 2.99 to 3.22 Å and 1 In at 3.23 Å, where S had 2 In at 2.47 Å and 2 Ag at 2.57 Å (of which 1 In is now 3.57 Å away), and lies 1.5 Å off the site, and 2 Ag atoms have moved 0.8 Å away from the defect's site. At a charge of +3, it has 3 S at 2.86 to 3.16 Å, 2 Ag at 2.94 to 3.35 Å and 1 In at 3.32 Å, where S had 2 In at 2.47 Å and 2 Ag at 2.57 Å (of which 1 Ag is now 4.49 Å away and 1 In is now 3.56 Å away), and lies 1.5 Å off the site, and 2 In atoms have moved 0.8 to 1.1 Å away from the defect's site.", "The defect's own relaxation in HSE06 gained 0.07 eV at +3, 0.04 eV at +2, 0.02 eV at +1, 0.01 eV at 0 and 0.01 eV at −1.", "The following capture's numbers are only for information, and aren't settled, since one of its two states isn't counted as stable. At a charge of +3 the defect can capture an electron from the conduction-band bottom, which frees 1.05 eV. The atoms then rearrange, by 21.5 amu^½ Å in mass-weighted distance, and give 0.83 eV to phonons, so the emission peaks at 0.23 eV. An atom moves by 1.5 Å or more, so that distance is too long if a like site lies nearer. By the forces that set off that motion, the phonons' mean energy is 8 meV, and so the Huang–Rhys factor is 100. That makes the band 0.19 eV wide at half its height in the cold, and 0.49 eV at 300 K. The two states' parabolas cross 0.02 eV up, which is the classical barrier to capture without light. Any error in HSE06's gap passes into these energies. This capture is at the level (+3/+2), 0.47 eV above the valence-band top and 1.05 eV below the conduction-band bottom. That isn't among the levels above, since the state at a charge of +2 misses being stable by 0.10 eV where it comes nearest. In that state, with one unpaired electron and 72% of the atoms' spin on three In and two S, it has 2 Ag at 2.90 Å and 2 In at 3.02 to 3.04 Å, where S had 2 In at 2.47 Å and 2 Ag at 2.57 Å, and lies 0.4 Å off the site.", "No charge more positive than +3 was calculated, though it may reach one, so a level may be missing. Only the nearest neighbours are listed, so longer bonds may be left out."]}, "run_times": {"this_property": ["Our DFT code, r²SCAN single point (8 atoms, 75 k-points): 8 s on 4 vCPUs (Intel Xeon).", "Our DFT code, HSE06 single point with band energies (8 atoms, 75 k-points, bands at 2 k-points): 42 s on 16 vCPUs (AMD EPYC).", "Our DFT code, r²SCAN single point with band energies (8 atoms, 5×5×5 k-mesh, bands at 4 k-points): 10 s on 4 vCPUs (AMD EPYC).", "Our DFT code, r²SCAN DFPT Γ-point phonons, permittivity and Born charges with their ground state (8 atoms, 147 k-points, further k-points of its own for the field's response): 46 s on 16 vCPUs (Intel Xeon).", "pydefect, finite-size charge corrections, 54 runs: 1 to 4 s each on 4 vCPUs, summing to 1.9 min.", "Its runs, timed or not, include those on the perfect crystal, and the semilocal search for the defect's structures."]}}